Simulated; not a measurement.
{"formula": "Rb3CePr2S6", "space_group": "C2/m", "property": "band gap", "method": {"name": "HSE06, without phonons or spin–orbit coupling", "program": "our DFT code", "known_error": "We have no test on such magnets, and in our tests on 44 magnetic insulators of 3d metals HSE06 missed the measured gap by 0.7 eV on average."}, "notes": ["Real 4f levels can lie within the gap, and absorb light below it.", "Coordinates of k are in the reciprocal axes of the conventional cell.", "The remaining notes are on the crystal's structure and ground state.", "Pr is calculated as trivalent, with its 4f electrons held in the core, so their moment and levels are left out. Its PAW file is pslibrary's, regenerated with an added f projector that was set by agreement with VASP.", "r²SCAN leaves the 4f electron of trivalent Ce at the Fermi level, which can make an insulator a metal. A partly filled 4f shell has several states in r²SCAN, and a calculation can end in one that is up to 0.1 eV per atom above the lowest.", "r²SCAN+rVV10 can choose the wrong magnetic order, or give one to a crystal that really has none."], "caution": "The crystal's structure or ground state is in some doubt; see the notes after the results.", "values": {"band_gap_eV": 2.89, "gap_type": "direct", "valence_top_at": "zone-boundary point k = (0, 1, 0)", "conduction_bottom_at": "zone-boundary point k = (0, 1, 0)", "least_direct_gap_eV": 2.89}, "structure": {"cell": {"a": 7.332, "b": 12.699, "c": 8.004, "beta": 107.78}, "sites": [["Rb", "2a", 0, 0, 0], ["Rb", "4g", 0, 0.3331, 0], ["Ce", "2d", 0, 0.5, 0.5], ["Pr", "4h", 0, 0.1666, 0.5], ["S", "4i", 0.2346, 0, 0.7011], ["S", "8j", 0.2332, 0.3338, 0.7008]], "relaxed_in": "r²SCAN+rVV10", "starting_structure": "a calculated one from the Alexandria database"}, "ground_state": {"method": "r²SCAN+rVV10", "program": "our DFT code", "energy_above_hull_meV_per_atom": 0, "band_gap_eV": 0.71, "magnetic_order_without_the_4f_moments_of_Pr": "ferromagnetic", "kind_of_order_is_decided_in_this_method": false}, "notes_on_the_results": {"notes": ["Both edges belong to the majority spin.", "The remaining notes are on the crystal's structure and ground state.", "The magnetic order is undecided, since the lowest states are too close to rank with confidence. The spins lie 7.3 Å or more apart and hardly couple, so they would be paramagnetic at all but the lowest temperatures."]}, "run_times": {"this_property": ["Our DFT code, HSE06 single point with band energies (12 atoms, 3×3×3 k-mesh, bands at 5 k-points, spin-polarised): 6.8 min on 16 vCPUs (Intel Xeon)."]}}